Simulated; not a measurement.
{"formula": "ScAl7N8", "space_group": "Cm", "property": "lattice thermal conductivity", "of": {"temperature_K": 600}, "method": {"name": "the phonons' Boltzmann equation with three-phonon, four-phonon and isotope scattering, and wave-like tunnelling between branches, on forces from r²SCAN", "program": "The DFT code, phono3py 4.13 and FourPhonon 1.3, with our own scripts for the force constants", "known_error": "In our test of r²SCAN near 300 K on 44 crystals that are bonded in three dimensions, it lay typically 13% above single crystals' measured values and 50% above polycrystals', and one in ten was off by a factor of 2."}, "notes": ["The conductivity is the ordered model's. Scattering by disorder is left out, so the disordered alloy's may be several times lower, above all where it mixes unlike masses.", "The conductivity is a mean over directions, for the perfect lattice as it is at 0 K, whether or not that survives to this temperature.", "The force constants were fitted to the forces in 142 randomly displaced supercells, with Born charges found by perturbation theory with r²SCAN.", "The strongest bonds set the cubic forces' share, which says little of a loosely held atom.", "The carriers' medians are weighted by the heat that each mode carries, and that of the free path needn't be the product of the other two. These medians follow whichever modes still carry the heat, so more scattering can raise them.", "Branches are counted from the lowest at each wavevector.", "The phonons' mesh has 490 wavevectors, and a listed mode's share of the heat is that of all its equivalent wavevectors together. The modes nearest Γ also stand for the longer waves that the mesh misses, so their shares, and those of the lowest frequencies, depend on the mesh.", "Tunnelling between branches is in the conductivity, and is left out of the shares of the heat and of the medians. Tunnelling isn't calculated again for any figure in grains, with one isotope or without four-phonon scattering.", "The grains' walls are taken to scatter every phonon.", "This cell is nearly made up of copies of a smaller one, whose branches it folds together, so tunnelling's share isn't settled. In our test, on structures that a learned potential relaxed and with its forces, practically pure MgO, Si and AlN in cells of 16 to 64 atoms got 11 to 25% less conductivity than in their own cells, and up to 22% of it counted as tunnelling, against under 1%.", "Wavevectors q are in the reciprocal axes of the conventional cell.", "The remaining notes are on the crystal's structure and ground state.", "The gap in r²SCAN is typically 20 to 30% too narrow, by our tests."], "structure": {"cell": {"a": 10.037, "b": 6.321, "c": 7.426, "beta": 132.42}, "sites": [["Sc", "2a", 0, 0, 0], ["Al", "2a", 0.0914, 0, 0.6677], ["Al", "2a", 0.5068, 0, 0.0055], ["Al", "2a", 0.5827, 0, 0.6645], ["Al", "4b", 0.2544, 0.253, 0.5017], ["Al", "4b", 0.3413, 0.2476, 0.1728], ["N", "2a", 0.2063, 0, 1.0004], ["N", "2a", 0.2828, 0, 0.6683], ["N", "2a", 0.7004, 0, 0.0034], ["N", "2a", 0.762, 0, 0.6476], ["N", "4b", 0.0329, 0.2643, 0.1804], ["N", "4b", 0.4455, 0.2523, 0.5033]], "relaxed_in": "r²SCAN", "starting_structure": "an ordered model of a disordered alloy, made by putting other elements into a structure from the Materials Project or the Crystallography Open Database and relaxing it with the learned potential PET-OMat"}, "values": {"conductivity_W_per_m_K": 42, "conductivity_by_axis_W_per_m_K": {"a": 40, "b": 43, "c": 42}, "principal_conductivities_W_per_m_K": [40, 43, 43], "isotopically_pure_conductivity_W_per_m_K": 42, "conductivity_in_100_nm_grains_W_per_m_K": 23, "lattice_thermal_diffusivity_mm2_per_s": 13, "isochoric_heat_capacity_MJ_per_m3_K": 3.33, "heat_carriers": {"median_free_path_nm": 80, "median_speed_km_per_s": 5.4, "median_lifetime_ps": 14, "percent_of_heat_capacity_that_carries_half_the_heat": 1.2}, "frequency_below_which_heat_is_carried_cm-1": {"50%": 136, "90%": 398}, "percent_of_heat_by_frequency_cm-1": {"0 to 50": 7, "50 to 100": 25, "100 to 150": 22, "150 to 200": 12, "200 to 250": 7, "250 to 300": 7, "300 to 350": 5, "350 to 400": 4, "400 to 450": 3, "450 to 500": 3, "over 500": 3}, "percent_of_heat_by_branch": {"1": 22, "2": 23, "3": 22, "4": 3, "5": 2, "6": 1, "7 to 48": 26}, "modes_that_carry_the_most_heat": [{"branch": 3, "at": "q = (0, 1/7, 0)", "equivalent_wavevectors": 2, "frequency_cm-1": 77, "speed_km_per_s": 10, "lifetime_ps": 55, "percent_of_heat": 2.5}, {"branch": 3, "at": "q = (1/5, 1/7, −1/7)", "equivalent_wavevectors": 4, "frequency_cm-1": 104, "speed_km_per_s": 10.0, "lifetime_ps": 32, "percent_of_heat": 2.4}, {"branch": 3, "at": "q = (0, 0, 1/7)", "equivalent_wavevectors": 2, "frequency_cm-1": 91, "speed_km_per_s": 10, "lifetime_ps": 42, "percent_of_heat": 2.1}, {"branch": 3, "at": "q = (1/5, 0, 0)", "equivalent_wavevectors": 2, "frequency_cm-1": 89, "speed_km_per_s": 9.9, "lifetime_ps": 42, "percent_of_heat": 1.9}, {"branch": 3, "at": "q = (1/5, 1/7, 0)", "equivalent_wavevectors": 4, "frequency_cm-1": 120, "speed_km_per_s": 10, "lifetime_ps": 24, "percent_of_heat": 1.9}, {"branch": 3, "at": "q = (0, 1/7, 1/7)", "equivalent_wavevectors": 4, "frequency_cm-1": 117, "speed_km_per_s": 9.8, "lifetime_ps": 23, "percent_of_heat": 1.7}, {"branch": 3, "at": "q = (1/5, 0, −1/7)", "equivalent_wavevectors": 2, "frequency_cm-1": 72, "speed_km_per_s": 9.9, "lifetime_ps": 39, "percent_of_heat": 1.5}, {"branch": 1, "at": "q = (0, 1/7, 0)", "equivalent_wavevectors": 2, "frequency_cm-1": 43, "speed_km_per_s": 5.7, "lifetime_ps": 94, "percent_of_heat": 1.4}], "heat_capacity_weighted_anharmonic_linewidth_percent_of_frequency": 0.63, "cubic_forces_at_classical_thermal_displacements_percent_of_harmonic": 17, "four_phonon_percent_of_heat_carrying_phonons_scattering": 5, "tunnelling_percent_of_conductivity": null}, "ground_state": {"method": "r²SCAN", "program": "dft", "energy_above_hull_meV_per_atom": 84, "magnetic_order": "none"}, "notes_on_the_results": {"notes": ["The direction of the lowest principal value lies 3° from a.", "The conductivity would be 5% higher without four-phonon scattering, and 2% lower in the relaxation-time approximation.", "Our own correction for the longest sound waves, which phono3py's mesh samples poorly, gives 12% of the conductivity.", "A separate calculation of its harmonic spectrum, by frozen waves, found no imaginary mode at its own wavevectors."]}, "run_times": {"this_property": ["Drawing of randomly displaced supercells: 3 s on 4 vCPUs (Intel Xeon).", "r²SCAN single point, 146 runs: from 5 s (48 atoms, 4 k-points) to 53 s (80 atoms, 2×2×2 k-mesh) on 4 vCPUs, summing to 40 min.", "r²SCAN DFPT permittivity and Born charges with their ground state (16 atoms, 63 k-points, 63-point k-mesh for the density and further k-points of its own for the field's response): 28 s on 4 vCPUs (Intel Xeon 6975P-C).", "phono3py and FourPhonon, phonon Boltzmann transport with three-phonon scattering and randomly sampled four-phonon processes, after a fit of force constants to given forces (16 atoms, 490 three-phonon q-points): 11 min on 16 vCPUs (AMD EPYC).", "Together these used 5.5 vCPU-hours."]}}